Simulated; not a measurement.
{"formula": "TiCoIrGa", "space_group": "F-43m", "property": "plasma frequency and Fermi velocity", "method": {"name": "r²SCAN", "program": "The DFT code and BoltzTraP2 26.3.1", "known_error": "In our tests on 28 metals, its plasma frequencies missed the measured ones by 13% in the median and were mostly too high, most of all in the magnets Fe and FeSn, at 1.7 and 2.6 times the measured."}, "notes": ["BoltzTraP2 interpolated the bands from 189 irreducible k-points. The sums over the Fermi surface are at 300 K, without spin–orbit coupling. The plasma frequency is Drude's, unscreened. All electrons are taken to have one mean free path λ, which isn't calculated. Correlations that make electrons heavier are left out.", "These are the figures of the magnetic order that is given, and can change much with that order.", "The remaining notes are on the crystal's structure and ground state.", "r²SCAN can give a metal moments that are too large, or that the real one lacks, and can choose the wrong order."], "values": {"plasma_frequency_eV": 3.08, "rms_fermi_velocity_1e5_m_per_s": 4.0, "resistivity_times_mean_free_path_1e-16_ohm_m2": 21.9}, "structure": {"cell": {"a": 6.004}, "sites": [["Ti", "4a", 0, 0, 0], ["Co", "4c", 0.25, 0.25, 0.25], ["Ir", "4d", 0.75, 0.75, 0.75], ["Ga", "4b", 0.5, 0.5, 0.5]], "relaxed_in": "r²SCAN", "starting_structure": "a calculated one from the Alexandria database"}, "ground_state": {"method": "r²SCAN", "program": "dft", "energy_above_hull_meV_per_atom": 0, "magnetic_order": "antiferromagnetic"}, "notes_on_the_results": {"notes": ["On their own k-mesh, these sums have 0.31 states per eV and atom at the Fermi level.", "The remaining notes are on the crystal's structure and ground state.", "The crystal's relaxation began in space group I-4m2 with 4 atoms in the primitive cell, and ended within 0.03 Å of the higher symmetry of space group F-43m."]}, "run_times": {"this_property": ["r²SCAN single point with band energies, 3 runs (8 atoms, 810 k-points, spin-polarised): from 17 s (bands at 75 k-points) to 28 s (bands at 320 k-points) on 16 vCPUs (AMD EPYC), summing to 64 s.", "BoltzTraP2, band interpolation and Boltzmann transport, 2 runs (8 atoms, 6 bands): 4 s (189 irreducible k-points) and 5 s (75 irreducible k-points) on 4 vCPUs (AMD EPYC).", "Together these used 18 vCPU-minutes."]}}